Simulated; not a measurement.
{"formula": "FrCr(SeO4)2", "space_group": "R-3", "property": "effective masses", "method": {"name": "r²SCAN+U without spin–orbit coupling or phonons, as the bare bands' conductivity masses, averaged over each edge's carriers at 300 K", "program": "The DFT code and BoltzTraP2 26.3.1"}, "notes": ["A carrier's mass is the harmonic mean over directions.", "The distance to the next band is the least at one k-point, among the states within 0.1 eV of the edge.", "A density-of-states mass is that of one band with both spins which would hold as many carriers.", "The moments are held in their order, which a real crystal may have lost at 300 K. Another order, even of nearly the same energy, can halve or double a heavy mass.", "Values are capped at 50 mₑ. A heavier mass is only rough, and the interpolation's noise can make it far too light.", "These masses can depend strongly on the U, and with the same U two codes differed by a quarter in one of our tests. Real carriers in such a crystal may hop as small polarons, which are left out.", "Coordinates of k are in the reciprocal axes of the conventional cell.", "The remaining notes are on the crystal's structure and ground state.", "Nearly all the compounds of Fr from which the hull is built are copies of like elements' compounds, so a missing competing phase is likelier than usual.", "In our tests on oxides, the gap in r²SCAN with a U missed measured ones by 0.5 eV on average, and was about as often too wide as too narrow.", "r²SCAN+U can choose the wrong magnetic order, or give one to a crystal that really has none."], "caution": "Some of these results are doubtful; see the notes after them.", "structure": {"cell": {"a": 4.986, "c": 28.045}, "sites": [["Fr", "3a", 0, 0, 0], ["Cr", "3b", 0, 0, 0.5], ["Se", "6c", 0, 0, 0.2268], ["O", "6c", 0, 0, 0.2846], ["O", "18f", 0.0034, 0.3674, 0.875]], "relaxed_in": "r²SCAN+U (U = 1 eV on Cr)", "starting_structure": "a guess, made by putting other elements into another crystal's structure, with its cell estimated from like compounds, by learned potentials and a fit to DFT's volumes"}, "values": {"electron_mass_mₑ": 11, "electron_masses_by_direction_mₑ": {"in the ab plane": 8.3, "along c": 38}, "electron_density_of_states_mass_mₑ": 13, "effective_density_of_conduction_states_at_300_K_per_cm3": 1.2e+21, "conduction_bottom_at": "near k = (0.39, −0.08, 1.5)", "distance_to_the_next_conduction_band_of_its_spin_eV": 0.01, "distance_to_the_conduction_bottom_of_the_other_spin_eV": 0.29, "hole_mass_mₑ": 17, "hole_masses_by_direction_mₑ": {"in the ab plane": 12, "along c": "over 50"}, "hole_density_of_states_mass_mₑ": 15, "effective_density_of_valence_states_at_300_K_per_cm3": 1.4e+21, "valence_top_at": "zone-boundary point k = (0.5, 0, 0.5)", "distance_to_the_next_valence_band_of_its_spin_eV": 0.19, "distance_to_the_valence_top_of_the_other_spin_eV": 0.96}, "ground_state": {"method": "r²SCAN+U", "program": "dft", "energy_above_hull_meV_per_atom": 0, "magnetic_order": "ferromagnetic", "kind_of_order_is_decided_in_this_method": false}, "notes_on_the_results": {"notes": ["Holes, whose edge lies at the zone-boundary point k = (0.5, 0, 0.5): 11.6 mₑ in the ab plane and 300 along c, with a harmonic mean of 17.1. Their density-of-states mass, that of one band with both spins which would hold as many carriers as all their valleys do, is 14.8 mₑ. At the edge's own wavevector, the next band of its spin lies 0.21 eV lower. Among the states within 0.1 eV of the edge, that vertical distance falls to about 0.19 eV. The other spin's edge lies about 0.96 eV lower.", "The remaining notes are on the crystal's structure and ground state.", "The magnetic order is undecided, since the lowest states are too close to rank with confidence."], "on_the_method": {"known_error": "We have no test on magnets or on bands as narrow as its electrons' and holes', whose masses depend strongly on the functional and the U, and whose real carriers often hop as small polarons."}}, "run_times": {"this_property": ["r²SCAN+U single point with band energies, 6 runs (12 atoms, 256 k-points, spin-polarised): from 15 s (bands at 14 k-points) to 46 s (bands at 320 k-points) on 16 vCPUs (Intel Xeon), summing to 3.1 min.", "BoltzTraP2, band interpolation and Boltzmann transport (12 atoms, 6 bands, 331 irreducible k-points): 6 s on 4 vCPUs (AMD EPYC).", "Together these used 50 vCPU-minutes."]}}